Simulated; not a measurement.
{"formula": "Ba6Sr2Pt", "space_group": "Fm-3m", "property": "magnetic ground state among collinear orders", "method": {"name": "r²SCAN", "program": "dft", "known_error": "On metals with no moment on V to Ni or in an f shell in our tests, it told rightly whether a magnet has a net moment or is an antiferromagnet in 4 of 7, gave moments to 7 of 18 that have no magnetic order, and made weak magnets' moments several times too large. Its competing phases and elements may have used any of our builds. Put on one zero, their energies agreed within 0.13 meV per atom in nine of ten, but about one magnetic run in fifty ended in another state."}, "notes": ["The values with spin–orbit coupling rest on a further run, with no atom moved and the spins started along c. All the others leave it out.", "r²SCAN can give a metal moments that are too large, or that the real one lacks, and can choose the wrong order."], "caution": "Some of these results are doubtful; see the notes after them.", "values": {"magnetic_order": "ferromagnetic", "kind_of_order_is_decided_in_this_method": false, "net_moment_μB_per_formula_unit": 0.82, "magnetisation_T": 0.018, "spin_polarisation_at_fermi_level_percent": -11, "with_spin_orbit": {"net_spin_moment_μB_per_formula_unit": 0.94}, "without_it_on_the_same_k_points": {"net_spin_moment_μB_per_formula_unit": 0.92}, "list_of_orders": [{"order": "parallel spins", "energy_meV_per_magnetic_atom": 0}, {"order": "no moments", "energy_meV_per_magnetic_atom": 41}]}, "structure": {"cell": {"a": 12.814}, "sites": [["Ba", "24e", 0.2433, 0, 0], ["Sr", "8c", 0.25, 0.25, 0.25], ["Pt", "4a", 0, 0, 0]], "relaxed_in": "r²SCAN", "starting_structure": "a calculated one from the Alexandria database"}, "ground_state": {"method": "r²SCAN", "program": "dft", "energy_above_hull_meV_per_atom": 9}, "notes_on_the_results": {"notes": ["By their coarse meshes of k-points, the list's energies can be several meV off.", "The polarisation is averaged over about 0.1 eV, and is negative since it favours the minority spin.", "The magnetic order is undecided, since no order with opposed spins was tried. The values are for parallel spins. The moment lies between the atoms.", "This is the lowest state found from two collinear starts. The list's distances and energies, per Sr, are from rougher runs with fewer k-points, on the structure relaxed from parallel spins. With the two compared states relaxed and with the full k-points, the best other state lies 31 meV per Sr higher. Most of the moment lies outside the spheres of the atoms that count as magnetic, so these energies aren't couplings between those atoms' spins."]}}